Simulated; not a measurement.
{"material": "amorphous Hf₇₈Y₁₅Zr₇ oxide", "nominal_atomic_percent": {"Hf": 26.67, "O": 65.81, "Y": 5.13, "Zr": 2.39}, "how_its_cells_were_made": "The learned potential PET-MAD-S 1.6 cooled 6 melts of about 101 atoms (starting temperature 4300 to 4500 K) at 96 to 300 K/ps, with its pressure corrected to DFT's, to 45% of their starting temperature, and then to 300 K in a few ps. VASP, in r²SCAN+rVV10 without spin, then relaxed each glass's atoms and volume at 0 K. Springs kept the hot anions from pairing. So fast a quench leaves more disorder than a real glass has, and the composition may really crystallise or unmix.", "cell": "Number 1 of 6. One cell's values scatter about the glass's.", "atoms_in_the_cell": {"Hf": 27, "O": 67, "Y": 6, "Zr": 2}, "structure": {"method": "A learned potential's quench, last relaxed in r²SCAN+rVV10 by our DFT code.", "cubic_cell_side_angstrom": 10.944, "positions_angstrom": {"Hf": [[3.95, 6.43, 2.48], [1.18, 4.44, 4.08], [9.23, 7.5, 10.67], [5.59, 8.38, 0.44], [5.33, 2.1, 10.25], [1.34, 4.57, 7.98], [8.4, 10.68, 0.06], [10.78, 2.05, 9.72], [9.49, 1.8, 4.98], [6.84, 5.31, 1.37], [7.53, 1.56, 7.89], [1.05, 8.69, 1.51], [0.7, 5.23, 0.54], [4.94, 3.72, 7.49], [6.7, 7.12, 8.23], [9.66, 5.05, 6.64], [1.78, 1.13, 7.08], [3.9, 6.29, 5.8], [9.24, 6.49, 3.25], [6.06, 0.49, 2.33], [2.86, 0.32, 0.73], [0.91, 9.96, 9.42], [8.38, 4.42, 9.51], [1.33, 1.22, 3.64], [9.08, 9.6, 7.55], [4.53, 10.21, 8.43], [9.22, 9.62, 3.7]], "O": [[4.91, 10.17, 6.5], [8.03, 3.88, 0.53], [6.86, 1.01, 0.41], [10.38, 8.39, 2.77], [8.81, 2.34, 9.24], [2.67, 4.83, 1.54], [7.87, 10.43, 2.37], [6.23, 2.38, 6.37], [2.57, 2.96, 4.01], [8.04, 7.99, 4.05], [10.88, 0.43, 8.3], [4.01, 7.04, 0.46], [8.62, 7.96, 8.83], [5.4, 8.58, 9.29], [1.87, 10.4, 2.52], [4.83, 9.97, 1.34], [2.16, 1.88, 1.85], [2.32, 7.93, 5.75], [0.26, 6.26, 7.51], [3.99, 3.22, 9.26], [4.52, 1.59, 1.21], [1.37, 2.6, 8.41], [2.39, 7.8, 2.58], [0.44, 1.53, 5.69], [5.86, 0.79, 8.59], [7.12, 6.16, 10.27], [0.36, 7.21, 0.42], [5.94, 7.09, 1.94], [10.84, 2.84, 3.52], [2.79, 5.63, 4.16], [5.27, 10.38, 3.9], [3.99, 0.48, 10.01], [0.04, 8.79, 7.99], [9.76, 1.1, 0.47], [10.17, 6.41, 5.14], [8.73, 3.54, 5.69], [3.09, 5.08, 7.23], [10.35, 0.34, 3.62], [5.2, 4.77, 2.87], [5.33, 5.55, 8.45], [5.32, 2.12, 3.49], [0.0, 5.38, 2.6], [2.48, 10.35, 8.05], [8.56, 0.58, 6.35], [8.04, 1.99, 3.53], [10.24, 9.43, 10.77], [6.58, 3.23, 8.83], [7.48, 8.71, 6.87], [5.2, 4.75, 5.7], [2.55, 0.27, 5.04], [10.18, 4.02, 8.29], [5.35, 7.37, 6.66], [4.55, 7.54, 4.16], [8.54, 6.66, 1.43], [8.23, 10.77, 8.98], [7.56, 8.83, 0.22], [10.94, 3.4, 0.29], [3.5, 2.17, 6.86], [5.29, 3.97, 0.51], [8.01, 5.56, 7.68], [2.2, 9.37, 10.92], [1.81, 5.23, 9.81], [10.01, 9.25, 5.62], [9.84, 5.6, 10.28], [0.64, 4.26, 5.95], [7.95, 4.93, 3.17], [1.28, 0.75, 10.48]], "Y": [[6.2, 8.69, 5.16], [4.66, 1.09, 5.38], [9.35, 2.72, 1.81], [3.15, 9.28, 4.11], [6.68, 3.67, 4.46], [3.99, 5.26, 10.14]], "Zr": [[3.85, 3.2, 2.29], [0.42, 7.79, 6.26]]}}, "density": {"method": "The volume that VASP's r²SCAN+rVV10 gave after the learned potential's quench.", "known_error": "It was 4% from the measured density (root mean square) in 45 oxide glasses and dense films.", "g_per_cm3": 8.37}, "thermal_conductivity": {"method": "Calculated by the harmonic theory of Allen and Feldman, in r²SCAN+rVV10 without spin, by our plane-wave PAW DFT code. That relaxed the cell's atoms again at its volume, to 0.003 eV/Å, and found its force constants by perturbation theory, at 500 eV and Γ. They were interpolated to 4×4×4 wavevectors, with the long-ranged forces of the Born charges. A mode's diffusivity sums its couplings to the others by the heat flux, and we gave that sum's delta function a Gaussian's standard deviation of 1.1 meV, which is four spacings of the lower half of the modes. The modes have Bose–Einstein statistics, and the structure is frozen at every temperature. Anharmonicity, the long free paths of sound waves, any electrons' heat and a film's interfaces are left out.", "known_error": "It usually reads low, and it failed its check on films. For about 55 bulk oxide glasses at room temperature, it gave a median 0.8 of the measured value, and 0.65 to 1.1 for eight in ten. About a quarter of those were measured as diffusivities, which we multiplied by our own heat capacities. For 19 oxide and nitride films the median was 0.8 too, but that range was 0.5 to 1.6, and it predicted the changes between one laboratory's films no better than assuming none. In–Zn and In–Ga–Zn oxides read 0.45 to 0.75, and no oxide of Hf or Zr could be checked. Other temperatures are nearly unchecked, and the cold values can be much lower still, as Si₃N₄'s was at 100 K.", "cautions": ["Some of these results are doubtful; see the notes after them."], "at_300_k_w_per_m_k": 0.864, "along_x_y_and_z_at_300_k_w_per_m_k": [0.867, 0.863, 0.862], "by_temperature_w_per_m_k": {"100 K": 0.431, "150 K": 0.596, "200 K": 0.717, "250 K": 0.803, "300 K": 0.864, "400 K": 0.939, "500 K": 0.98, "600 K": 1.0}, "notes_on_the_results": {"cautions": ["In this cell, the Bragg reflections are near or over our limit for a glass, so there may be some crystalline order."]}}, "dielectric_response": {"method": "Perturbation theory in r²SCAN+rVV10 by our DFT code, on a shifted 2×2×2 mesh, with the ions' part from the harmonic modes at Γ. One soft mode can dominate that part in a cell.", "known_error": "These weren't themselves checked against measurements. In 356 oxide cells both constants were a median 2% above those of a method in VASP, whose static constant erred by about 25% against measured oxides. That one was 1.6 to 1.8 times too high for five of nine films with much La or Zr, and only 0.4 to 0.6 of the four highest measured constants, those of Nb₂O₅, SrTa₂O₆, LaLuO₃ and a bismuth borate.", "electronic_dielectric_constant": 4.26, "static_dielectric_constant": 19.6, "mean_born_charges_e": {"Hf": 5.01, "O": -2.51, "Y": 3.88, "Zr": 4.89}}, "notes_on_the_results": {"remarks": ["2 of the 6 melts showed Bragg peaks at first, and ended amorphous only when cooled again, faster."]}, "run_times": ["r²SCAN+rVV10 relaxation, perturbation theory with a field and Allen–Feldman sums in our DFT code (102 atoms): 1,548 s on 16 vCPUs (AMD EPYC)."]}